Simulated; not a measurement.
{"formula": "CsBaF3", "space_group": "C2/c", "property": "relaxed structure and formation energy", "method": {"name": "r²SCAN", "program": "dft", "known_error": "On oxides and halides in our tests, it missed measured formation enthalpies by 0.07 eV per atom and volumes by 1% on average. Its competing phases and elements may have used any of our builds. Put on one zero, their energies agreed within 0.13 meV per atom in nine of ten, but about one magnetic run in fifty ended in another state."}, "notes": ["A learned potential took the relaxation's first steps, and DFT finished it. No distortion of lower symmetry was looked for, except any that an order of spins or orbitals brings, so the crystal may be unstable against one.", "The hull is built from a list of measured and predicted phases of these elements, in the same method. Most of those were relaxed by a learned potential and then loosely by DFT, which in a few left the potential's cell as it was.", "A label such as Ba1 counts that element's sites, in the structure's order.", "The formation energy is relative to bcc Cs, bcc Ba and F₂ molecules.", "The gap of a halide in r²SCAN is typically 25 to 35% too narrow, by our tests."], "caution": "Some of these results are doubtful; see the notes after them.", "structure": {"cell": {"a": 12.211, "b": 7.053, "c": 12.137, "beta": 108.76}, "sites": [["Cs", "8f", 0.1344, 0.2194, 0.633], ["Ba", "4c", 0.25, 0.25, 0], ["Ba", "4e", 0, 0.2578, 0.25], ["F", "8f", 0.0758, 0.2238, 0.0757], ["F", "8f", 0.148, 0.4802, 0.8358], ["F", "8f", 0.1613, 0.0213, 0.3562]], "relaxed_in": "r²SCAN", "before_relaxation": {"source": "a calculated one from the Alexandria database", "space_group": "C2/c", "cell": {"a": 12.333, "b": 7.164, "c": 12.333, "beta": 108.8}, "sites": [["Cs", "8f", 0.1349, 0.2438, 0.6349], ["Ba", "4c", 0.25, 0.25, 0], ["Ba", "4e", 0, 0.2527, 0.25], ["F", "8f", 0.074, 0.2484, 0.074], ["F", "8f", 0.1539, 0.495, 0.8426], ["F", "8f", 0.1555, 0.0049, 0.3479]]}}, "values": {"formation_energy_eV_per_atom": -3.594, "energy_above_hull_meV_per_atom": 59, "cohesive_energy_eV_per_atom": 4.66, "band_gap_eV": 6.42, "gap_is_direct": true, "least_direct_gap_eV": 6.42, "density_g_per_cm3": 4.39, "volume_Å3_per_atom": 24.74, "magnetic_order": "none", "dimensions_of_bonding": 3, "is_polar": false, "nearest_neighbours_Å": {"Ba–F": 2.56, "Cs–F": 2.97}, "neighbours": {"Cs": "7 F (6 at 2.97 to 3.23 and 1 at 3.75 Å) [3 more F at 4.01 to 4.03 Å]", "Ba1": "6 F (2 at 2.56 and 4 at 2.58 Å) [BaF₆ octahedron, angles 86 to 94°]", "Ba2": "6 F (2 at 2.56, 2 at 2.58 and 2 at 2.59 Å) [BaF₆ octahedron, angles 86 to 100°]", "F1": "2 Ba at 2.58 Å (147° apart) and 2 Cs at 2.97 and 3.23 Å", "F2": "2 Ba at 2.56 Å (151° apart) and 2 Cs at 3.03 and 3.07 Å", "F3": "2 Ba at 2.58 and 2.59 Å (154° apart) and 3 Cs (1 at 3.06, 1 at 3.12 and 1 at 3.75 Å)"}, "lowest_mixture_of_other_formulas": [{"formula": "BaF2", "space_group": "Fm-3m", "share_of_atoms": 0.6, "formation_energy_eV_per_atom": -4.183, "structure_is_from": "the Materials Project"}, {"formula": "CsF", "space_group": "Fm-3m", "share_of_atoms": 0.4, "formation_energy_eV_per_atom": -2.856, "structure_is_from": "the Materials Project"}], "energy_above_that_mixture_meV_per_atom": 59}, "notes_on_the_results": {"notes": ["Through its 6 F, each Ba shares corners with 6 Ba (Ba–F–Ba 147 to 154°). That count leaves out Cs.", "Learned potentials relaxed some other structures of this formula and put them higher, and DFT didn't calculate them, so one may still be lower.", "No moments survive from a start with parallel spins.", "The band gap is direct, at Γ."]}, "run_times": {"relaxation_and_ground_state": ["The learned potential PET-MAD, first guess at the structure, which DFT may not use (20 atoms): 13 s on 4 vCPUs (AMD EPYC).", "r²SCAN single point (20 atoms, 24 k-points, spin-polarised): 15 s on 4 vCPUs (AMD EPYC).", "r²SCAN single point (20 atoms, 81 k-points): 6 s on 16 vCPUs (AMD EPYC).", "r²SCAN relaxation (20 atoms, 24 k-points, 7 steps): 18 s on 16 vCPUs (Intel Xeon).", "r²SCAN single point with band energies (20 atoms, 24 k-points, bands at 54 k-points): 19 s on 16 vCPUs (Intel Xeon).", "r²SCAN single point with band energies (20 atoms, 24 k-points, bands at 10 k-points): 38 s on 4 vCPUs (Intel Xeon).", "Together these used 16 vCPU-minutes."]}}